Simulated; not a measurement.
{"formula": "NaLiMn2Br6", "space_group": "R3", "property": "Bader charges", "method": {"name": "r²SCAN+U+rVV10 (U = 1.7 eV on Mn), with Bader's analysis of the density", "program": "our DFT code", "known_error": "In our tests on over 100 crystals, our DFT code's and VASP's mean charges of an element differed by 0.01 e in the median, and by about 0.3 e at most, in perchlorates, where our DFT code's match a calculation with all the electrons."}, "notes": ["A Bader charge is not an oxidation state: in a salt it's usually smaller, and in an alloy it also counts how the atoms share the space.", "Our own script averages the atoms' charges, and gives any maximum of the density on a bond between two like atoms of a non-metal or metalloid to those atoms.", "The remaining notes are on the crystal's structure and ground state.", "In our tests on five chlorides and bromides, the gap in r²SCAN with a U was up to 1.5 eV too narrow.", "r²SCAN+U+rVV10 can choose the wrong magnetic order, or give one to a crystal that really has none."], "structure": {"cell": {"a": 6.87, "c": 18.649}, "sites": [["Na", "3a", 0, 0, 0], ["Li", "3a", 0, 0, 0.4942], ["Mn", "3a", 0, 0, 0.3034], ["Mn", "3a", 0, 0, 0.8075], ["Br", "9b", 0.0067, 0.3508, 0.5621], ["Br", "9b", 0.0137, 0.6384, 0.0654]], "relaxed_in": "r²SCAN+U+rVV10 (U = 1.7 eV on Mn)", "starting_structure": "a calculated one from the Alexandria database"}, "values": {"mean_charges_e": {"Na": 0.87, "Li": 0.91, "Mn": 1.37, "Br": -0.75}, "mean_basin_volumes_Å3": {"Na": 9.1, "Li": 3.9, "Mn": 12.5, "Br": 36.0}}, "ground_state": {"method": "r²SCAN+U+rVV10", "program": "our DFT code", "energy_above_hull_meV_per_atom": 39, "magnetic_order": "ferrimagnetic"}, "notes_on_the_results": {"notes": ["The remaining notes are on the crystal's structure and ground state.", "Its opposed Mn moments are equal, as in an antiferromagnet, and it counts as ferrimagnetic only because no symmetry relates their sites."]}, "run_times": {"this_property": ["Our DFT code, r²SCAN+U+rVV10 single point with Bader charges (10 atoms, 196 k-points, spin-polarised): 47 s on 16 vCPUs (Intel Xeon)."]}}